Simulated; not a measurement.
{"formula": "SrCuZnAl", "space_group": "R3m", "property": "electric field gradients and quadrupole couplings", "method": {"name": "r²SCAN", "program": "dft", "known_error": "In our tests on 74 crystals, 83 quadrupole couplings of various elements lay typically 10% from the measured ones, and within 25% four times in five, though small ones can be far off."}, "notes": ["The gradients are for atoms at rest. Vzz is the tensor's principal value of largest size. A coupling is the size of eQVzz/h, for the isotope's tabulated quadrupole moment Q (Stone, IAEA, INDC(NDS)-0833, 2021)."], "caution": "Some of these results are doubtful; see the notes after them.", "values": {"sites": {"Sr": {"Vzz_1e21_V_per_m2": -5.86, "asymmetry": 0.0, "isotope": "87Sr", "quadrupole_coupling_size_MHz": 43.2, "highest_NQR_line_MHz": 7.2}, "Cu": {"Vzz_1e21_V_per_m2": 4.1, "asymmetry": 0.0, "Vzz_axis": "along c", "isotope": "63Cu", "quadrupole_coupling_size_MHz": 21.8, "highest_NQR_line_MHz": 10.9}, "Zn": {"Vzz_1e21_V_per_m2": 7.38, "asymmetry": 0.0, "isotope": "67Zn", "quadrupole_coupling_size_MHz": 21.8, "highest_NQR_line_MHz": 6.53}, "Al": {"Vzz_1e21_V_per_m2": 2.62, "asymmetry": 0.0, "isotope": "27Al", "quadrupole_coupling_size_MHz": 9.29, "highest_NQR_line_MHz": 2.79}}}, "structure": {"cell": {"a": 4.31, "c": 16.472}, "sites": [["Sr", "3a", 0, 0, 0], ["Cu", "3a", 0, 0, 0.1878], ["Zn", "3a", 0, 0, 0.8074], ["Al", "3a", 0, 0, 0.5099]], "relaxed_in": "r²SCAN", "starting_structure": "a calculated one from the Alexandria database"}, "ground_state": {"method": "r²SCAN", "program": "dft", "energy_above_hull_meV_per_atom": 19, "magnetic_order": "none"}, "notes_on_the_results": {"notes": ["By Löwdin's projections, Cu's d orbitals hold 9.76 electrons, and dxy + dx²−y² − (dxz + dyz)/2 − dz² is −0.05, with z along the axis of Vzz. These counts move charge from anions to cations, so they compare only between sites with like neighbours, and to about 0.03 electron. A positive imbalance makes Vzz more positive, but uneven p orbitals, which aren't counted, often outweigh it.", "At Sr, Zn and Al, a coarser mesh of k-points may change the gradient by up to a quarter, or by 0.04 × 10²¹ V/m² where it is small."]}, "run_times": {"this_property": ["r²SCAN single point with electric field gradients, 2 runs (4 atoms): 15 s (5,324 k-points) and 32 s (12,544 k-points) on 16 vCPUs.", "r²SCAN single point (4 atoms, 2,560 k-points): 32 s on 4 vCPUs (AMD EPYC).", "Together these used 15 vCPU-minutes."]}}